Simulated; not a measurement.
{"formula": "Zn2Sn2Sb3As", "space_group": "C2", "property": "surface energy and band edges", "of": {"face": "(0 0 1)", "termination": "half a plane of Sb, with Zn at 0.80 Å beneath it as cut"}, "method": {"name": "r²SCAN+rVV10 on a slab, with HSE06 for the band edges that are marked so", "program": "dft", "known_error": "In our tests on ten faces, ionisation energies were on average 0.4 eV off in HSE06 and 0.8 in r²SCAN, and up to 1.1 and 1.7 too low (MgO), and seven faces' affinities 0.3 and 0.4 eV off on average, and up to 0.9 and 1.2; the surface energy is untested."}, "notes": ["The cut leaves half of one plane on each side, and a face that ends in a whole plane can have very different values.", "The cut breaks 7.0 Zn–Sb (2.62 to 2.65 Å) and 2.3 Sn–Sb (2.83 Å) bonds per nm², for the two new faces together.", "The slab is bare and stoichiometric. A learned potential (PET-OMat) chose its cut and starting positions, from which r²SCAN+rVV10 relaxed it, with its middle held. A reconstruction may have been missed.", "The remaining notes are on the crystal's structure and ground state.", "With spin–orbit coupling a gap in r²SCAN+rVV10 is usually too narrow, so it needn't be nearer the real one than the gap without."], "caution": "Some of these results are doubtful; see the notes after them.", "values": {"surface_energy_J_per_m2": 0.67, "ionisation_energy_eV": 4.53, "electron_affinity_eV": 4.38, "ionisation_energy_hse06_eV": 4.63, "electron_affinity_hse06_eV": 4.16, "gap_at_face_eV": 0.14, "tensile_surface_stress_averaged_over_directions_N_per_m": 1.3, "outer_atoms_move_out_from_slab_middle_A": {"Sb": -0.15}}, "structure": {"cell": {"a": 13.814, "b": 6.173, "c": 6.169, "beta": 116.41}, "sites": [["Zn", "4c", 0.1188, 0, 0.8542], ["Sn", "4c", 0.1221, 0.5256, 0.3826], ["Sb", "2a", 0, 0.2395, 0], ["Sb", "4c", 0.2496, 0.2633, 0.7794], ["As", "2b", 0, 0.7847, 0.5]], "relaxed_in": "r²SCAN+rVV10", "starting_structure": "a calculated one from the Open Quantum Materials Database", "slab": {"atoms": 64, "thickness_A": 22.1, "surface_cell": {"a": 6.17, "b": 13.81, "gamma": 90.0}}}, "ground_state": {"method": "r²SCAN+rVV10", "program": "dft", "energy_above_hull_meV_per_atom": 11, "magnetic_order": "none"}, "notes_on_the_results": {"notes": ["Relaxing forms new Zn–Sn bonds of 2.66 Å.", "It moves Zn atoms by up to 1.8 Å, so the values are of a face that has rearranged, and may no longer end as it was cut.", "The values leave out spin–orbit coupling, which takes the crystal's gap from 0.14 to 0.00 eV, and can move both band edges. If it inverts the bands, the real face may have states that cross the gap.", "Another cut of this face gives 0.71 J/m², as the mean of its two sides.", "Another cut of this face gives 0.74 J/m², as the mean of its two sides.", "The remaining notes are on the crystal's structure and ground state.", "In r²SCAN+rVV10, a gap as narrow as this crystal's is often half the real one, or less."]}, "run_times": {"this_property": ["The learned potential PET-OMat, first guess at the structure, which DFT may not use (8 atoms): 8 s on 4 vCPUs (AMD EPYC).", "The learned potential PET-OMat, screening and relaxations of candidate slabs, 4 runs (at most 128 atoms): from 42 s (1 face) to 3.1 min (15 faces) on 16 vCPUs, summing to 6.2 min.", "r²SCAN+rVV10 single point, 34 runs: from 15 s (16 atoms, 90 k-points) to 4.7 min (64 atoms, 36 k-points, cell with vacuum) on 16 vCPUs (AMD EPYC), summing to 46 min.", "r²SCAN+rVV10 single point, 4 runs (8 atoms): from 25 s (140 k-points) to 32 s (160 k-points) on 4 vCPUs (AMD EPYC), summing to 1.8 min.", "r²SCAN+rVV10 relaxation in a fixed cell, 13 runs (cell with vacuum): from 36 s (24 atoms, 12 k-points, 6 steps) to 5.5 min (64 atoms, 18 k-points, 8 steps) on 16 vCPUs (AMD EPYC), summing to 24 min.", "HSE06 single point with band energies, 2 runs (8 atoms, 75 k-points): 42 s (bands at 5 k-points) and 48 s (bands at 3 k-points) on 16 vCPUs (AMD EPYC).", "r²SCAN+rVV10 single point with band energies (8 atoms, 75 k-points, bands at 1 k-point): 12 s on 4 vCPUs (AMD EPYC).", "r²SCAN+rVV10 single point with band energies, 2 runs (64 atoms, 15 k-points, bands at 14 k-points, cell with vacuum): 2.5 to 3.0 min each on 16 vCPUs (AMD EPYC).", "HSE06 single point, 5 runs (cell with vacuum): from 1.7 min (24 atoms, 12 k-points) to 10 min (48 atoms, 8 k-points) on 16 vCPUs (AMD EPYC), summing to 23 min.", "Together these used 28 vCPU-hours.", "These runs were for 8 cuts of its faces together."]}}